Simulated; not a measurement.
{"formula": "CoNiGa2", "space_group": "P4/mmm", "property": "optical response and colour of a metal", "method": {"name": "r²SCAN", "program": "dft", "known_error": "In our tests on 21 metals, its reflectance near 633 nm missed the measured one by 4 percentage points in the median, but by 19 to 28 in copper, TiN and AuAl₂, and in an earlier test by 38 in VN."}, "notes": ["The spectrum is that of independent particles, without local fields or spin–orbit coupling. The free electrons' damping isn't calculated, but taken as 0.1 eV. The transitions between bands are smeared by 0.1 eV, and their lifetimes, which would smooth peaks and dips, are left out.", "A reflectance is a flat surface's at normal incidence, and the colour is that of its mirror reflection in daylight. They and ε are means over polarisations. The film is free-standing and has that mean ε, and the sunlight is AM1.5G. The sphere is far smaller than the wavelength, and a value for a range is a mean over photon energy. The dip is the lowest clear local minimum from 390 to 750 nm, and its place is only rough.", "These are the figures of the magnetic order that is given, and can change much with that order. The plasma energy and colour can be far off if the moments are false.", "The lowest plasmon is taken as the first energy at which ε₁ rises through zero with an ε₂ under 2, or under 5 if that zero is sharp. The strongest peak of energy loss can lie far higher. Over 8 eV ε₁ often grazes zero, so the plasmon can be many eV wide, and another zero could have counted. Its energy hasn't been tested against measurement.", "The remaining notes are on the crystal's structure and ground state.", "r²SCAN puts the magnetic metals Cr, Fe and Co too low in energy beside many of their compounds, so one that has been made can seem unstable, most of all where that element is among its competing phases.", "r²SCAN can give a metal moments that are too large, or that the real one lacks, and can choose the wrong order."], "values": {"unscreened_plasma_energy_of_free_electrons_eV": 6.27, "least_unscreened_plasma_energy_over_polarisations_eV": 5.71, "polarisation_of_plasmon_and_onset": "across c", "lowest_plasmon_eV": 18.09, "interband_onset_eV": null, "reflectance_percent": {"450 nm": 42, "550 nm": 39, "633 nm": 44, "650 nm": 44}, "permittivity_at_633_nm": {"ε1": 0.45, "ε2": 11}, "dip_in_reflectance": {"wavelength_nm": 560, "reflectance_percent": 38}, "interband_ε2": {"0.5 eV": 11, "0.75 eV": 9.8, "1 eV": 9.5, "1.25 eV": 9.3, "1.5 eV": 10, "2 eV": 10, "3 eV": 9.4, "5 eV": 11}, "colour_CIELAB": {"L*": 70, "a*": 2, "b*": -2, "C*": 3}, "sunlight_absorbed_by_an_opaque_piece_percent": 45, "daylight_through_a_10_nm_film_percent": 38, "width_of_hyperbolic_range_eV": 0.0, "absorption_of_a_small_sphere_in_water_um2_per_um3": {"400 to 700 nm": 19, "700 to 1350 nm": 9.7}, "mean_interband_ε2_from_800_to_2500_nm": 9.8}, "structure": {"cell": {"a": 2.894, "c": 5.647}, "sites": [["Co", "1a", 0, 0, 0], ["Ni", "1b", 0, 0, 0.5], ["Ga", "2h", 0.5, 0.5, 0.2457]], "relaxed_in": "r²SCAN", "starting_structure": "a calculated one from the Materials Project"}, "ground_state": {"method": "r²SCAN", "program": "dft", "energy_above_hull_meV_per_atom": 35, "magnetic_order": "ferromagnetic"}, "notes_on_the_results": {"notes": ["The free electrons' plasma energy is 6.27 eV (6.5 across c and 5.7 along c). The plasmon is given for light polarised across c, where the crystal conducts best. That polarisation's ε₁ first rises through zero at 1.82 eV, but with an ε₂ of 11 that is too damped to count as a plasmon. The lowest zero that is sharp, or has little loss, is the plasmon at 18.09 eV.", "Up to 8 eV, the mean ε₂ of the transitions between bands has local peaks of 12 at 2.6 eV, 13 at 4.5 eV and 20 at 6.0 eV. For light polarised across c, the ε₂ of the transitions between bands is already over 1 at 0.3 eV, the lowest energy that is looked at, so no onset is given. A clear window, in which it stays under 1 just above the plasmon, is looked for only where the plasmon lies under 5 eV.", "Between 0.5 and 5 eV, a small sphere of it in water absorbs with its most prominent peak at 3.19 eV, where its cross-section for each volume is 29 μm² per μm³ and ε is 1.7 + 8.2i for the polarisation that absorbs most. The sphere's plasmon needs ε₁ near −3.5 and a small ε₂.", "From 6.03 eV to 6.10 eV, ε₁ is negative for one polarisation and positive for another. But to count as hyperbolic it has to be larger in size than ε₂ in both, and no such range is 0.05 eV wide. Within that stretch it comes nearest at 6.06 eV, where ε is −1.2 + 19i across c and 1.3 + 20i along c."]}, "run_times": {"this_property": ["r²SCAN single point with independent-particle optics (4 atoms, 4,608 k-points, 2,304-point k-mesh for the optics, 59 bands, k·p interpolation between the k-points, spin-polarised): 3.1 min on 4 vCPUs (Intel Xeon)."]}}